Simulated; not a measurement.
{"series": "the step X–H + H on an anion → bare X + H₂, in a cell of charge +1 (X is the site's own atom), at the dangling bonds in a stack of SiO₂ on Si(001)", "what_changes": "the site", "about": "These values are gathered from the members' own records, and the series may have further members that aren't given here. A pair of members is compared in the methods that have both. The methods disagree on it if two put it in opposite orders, each by more than any stated margin, and it's otherwise too close to tell if one is within that margin. Signs are counted likewise. A percentage is null where the mean size is within the margin. Agreement between methods doesn't show that they're right.", "quantities": [{"quantity": "the barrier from the start, in eV", "methods_and_checks": ["Plane-wave PAW DFT, with waves that fade out about a cutoff of 510 eV and end at 561, the one k-point (¼, ¼, ¼) and 0.01 eV of Gaussian smearing. A learned potential proposed each route, and r²SCAN and HSE06 each relaxed its ends and its elastic band, unless a member's note says otherwise. The other hybrids are single points on HSE06's path, and the other functionals on r²SCAN's. Each member has its own lowest route, so the partner atoms can differ, as well as what the series changes. A route has a start and an end. Each is this route's own local minimum, with the reactants or the products side by side, and their lowest form can lie well under it. A site alone was relaxed once from the clean stack's structure, with no search for lower forms. Against 10 measured activation energies of H₂'s reaction with dangling bonds and of the H's loss, with zero-point terms, HSE06 was 0.35 eV off on average (16% of their size). That missed our marks, but beat predicting no change between like cases. The others' mean misses were: HISS 0.36 eV (17%), r²SCAN 0.39 eV (18%). At the Si and Ge of a channel, its barriers counted from H₂ in the gas were on average 0.33 eV too low (21%), and its energies to free an H atom 0.48 eV too high (18%). Some of the measured barriers count from H₂ dissolved in the oxide, which could move that first error by 0.1 eV (6%) either way. Those are all in Si, SiGe, SiC or SiO₂, and no other material's, passivant's or step's energy was checked. For SiO₂ on Si(001), the HSE06 barrier for holes from Si into amorphous SiO₂, as a mean over its interfaces, is 0.74 eV (17%) under the median of 4 laboratories' measurements. For SiO₂ on Si(001), the HSE06 barrier for electrons from the valence edge of Si into amorphous SiO₂, as a mean over its interfaces, is 0.49 eV (12%) under the median of 2 laboratories' measurements."], "members": [{"member": "a dangling bond on Si, backed by three O, at H139, 3.1 Å into the amorphous SiO₂ from interface 1, Si(001) under SiO₂", "note": "In HSE06 and r²SCAN the end's H₂ is stretched, so it is bound to the site and not free.", "HSE06": 1.15, "HISS": 1.25, "r²SCAN": 1.02}, {"member": "a dangling bond on Si, backed by three Si (a centre of the Pb family), at H132, 0.9 Å into the Si from interface 1, Si(001) under SiO₂", "note": "In HSE06 and r²SCAN the end's H₂ is stretched, so it is bound to the site and not free. In HSE06 and r²SCAN an atom over 5 Å away moves by over 0.4 Å between the ends, so the energies may include a change in the stack itself. In r²SCAN another route's start, with the reactants placed otherwise, lies 0.44 eV under this one's, so the barrier from there is that much higher.", "HSE06": 0.98, "HISS": 1.14, "r²SCAN": 0.81}, {"member": "a dangling bond on Si, backed by three Si, at H137, 0.7 Å into the Si from interface 2, Si(001) under SiO₂", "note": "In HSE06 the program warned that an end may lie above its minimum, which would make the barrier from it too low. In r²SCAN another route's start, with the reactants placed otherwise, lies 0.33 eV under this one's, so the barrier from there is that much higher.", "HSE06": 0.39, "HISS": 0.49, "r²SCAN": 0.27}, {"member": "a dangling bond on Si, backed by two Si and one O, at H133, 1.2 Å into the Si from interface 1, Si(001) under SiO₂", "note": "In r²SCAN another route's start, with the reactants placed otherwise, lies 0.16 eV under this one's, so the barrier from there is that much higher.", "HSE06": 0.9, "HISS": 1.06, "r²SCAN": 0.76}], "agreement": {"margin": 0.05, "all methods": {"on_each_member's_sign": {"agree": 4, "disagree": 0}, "on_each_pair's_order": {"agree": 5, "disagree": 0, "too_close_to_tell": 1}}, "HISS against HSE06": {"on_each_member's_sign": {"agree": 4, "disagree": 0}, "on_each_pair's_order": {"agree": 6, "disagree": 0}, "mean_difference": 0.13, "mean_absolute_difference_as_percent_of_the_mean_size": 15.2, "mean_absolute_difference_in_changes_between_members_as_percent_of_their_mean_size": 10.2}, "r²SCAN against HSE06": {"on_each_member's_sign": {"agree": 4, "disagree": 0}, "on_each_pair's_order": {"agree": 5, "disagree": 0, "too_close_to_tell": 1}, "mean_difference": -0.14, "mean_absolute_difference_as_percent_of_the_mean_size": 16.4, "mean_absolute_difference_in_changes_between_members_as_percent_of_their_mean_size": 6.8}}}, {"quantity": "the reverse barrier, in eV", "methods_and_checks": ["Plane-wave PAW DFT, with waves that fade out about a cutoff of 510 eV and end at 561, the one k-point (¼, ¼, ¼) and 0.01 eV of Gaussian smearing. A learned potential proposed each route, and r²SCAN and HSE06 each relaxed its ends and its elastic band, unless a member's note says otherwise. The other hybrids are single points on HSE06's path, and the other functionals on r²SCAN's. Each member has its own lowest route, so the partner atoms can differ, as well as what the series changes. A route has a start and an end. Each is this route's own local minimum, with the reactants or the products side by side, and their lowest form can lie well under it. A site alone was relaxed once from the clean stack's structure, with no search for lower forms. Against 10 measured activation energies of H₂'s reaction with dangling bonds and of the H's loss, with zero-point terms, HSE06 was 0.35 eV off on average (16% of their size). That missed our marks, but beat predicting no change between like cases. The others' mean misses were: HISS 0.36 eV (17%), r²SCAN 0.39 eV (18%). At the Si and Ge of a channel, its barriers counted from H₂ in the gas were on average 0.33 eV too low (21%), and its energies to free an H atom 0.48 eV too high (18%). Some of the measured barriers count from H₂ dissolved in the oxide, which could move that first error by 0.1 eV (6%) either way. Those are all in Si, SiGe, SiC or SiO₂, and no other material's, passivant's or step's energy was checked. For SiO₂ on Si(001), the HSE06 barrier for holes from Si into amorphous SiO₂, as a mean over its interfaces, is 0.74 eV (17%) under the median of 4 laboratories' measurements. For SiO₂ on Si(001), the HSE06 barrier for electrons from the valence edge of Si into amorphous SiO₂, as a mean over its interfaces, is 0.49 eV (12%) under the median of 2 laboratories' measurements."], "members": [{"member": "a dangling bond on Si, backed by three O, at H139, 3.1 Å into the amorphous SiO₂ from interface 1, Si(001) under SiO₂", "note": "In HSE06 and r²SCAN the end's H₂ is stretched, so it is bound to the site and not free.", "HSE06": 0.22, "HISS": 0.29, "r²SCAN": 0.17}, {"member": "a dangling bond on Si, backed by three Si (a centre of the Pb family), at H132, 0.9 Å into the Si from interface 1, Si(001) under SiO₂", "note": "In HSE06 and r²SCAN the end's H₂ is stretched, so it is bound to the site and not free. In HSE06 and r²SCAN an atom over 5 Å away moves by over 0.4 Å between the ends, so the energies may include a change in the stack itself. In r²SCAN another route's start, with the reactants placed otherwise, lies 0.44 eV under this one's, so the barrier from there is that much higher.", "HSE06": 0.48, "HISS": 0.57, "r²SCAN": 0.4}, {"member": "a dangling bond on Si, backed by three Si, at H137, 0.7 Å into the Si from interface 2, Si(001) under SiO₂", "note": "In HSE06 the program warned that an end may lie above its minimum, which would make the barrier from it too low. In r²SCAN another route's start, with the reactants placed otherwise, lies 0.33 eV under this one's, so the barrier from there is that much higher.", "HSE06": 0.31, "HISS": 0.33, "r²SCAN": 0.38}, {"member": "a dangling bond on Si, backed by two Si and one O, at H133, 1.2 Å into the Si from interface 1, Si(001) under SiO₂", "note": "In r²SCAN another route's start, with the reactants placed otherwise, lies 0.16 eV under this one's, so the barrier from there is that much higher.", "HSE06": 0.57, "HISS": 0.64, "r²SCAN": 0.56}], "agreement": {"margin": 0.05, "all methods": {"on_each_member's_sign": {"agree": 4, "disagree": 0}, "on_each_pair's_order": {"agree": 4, "disagree": 0, "too_close_to_tell": 2}}, "HISS against HSE06": {"on_each_member's_sign": {"agree": 4, "disagree": 0}, "on_each_pair's_order": {"agree": 5, "disagree": 0, "too_close_to_tell": 1}, "mean_difference": 0.0625, "mean_absolute_difference_as_percent_of_the_mean_size": 15.8, "mean_absolute_difference_in_changes_between_members_as_percent_of_their_mean_size": 17.2}, "r²SCAN against HSE06": {"on_each_member's_sign": {"agree": 4, "disagree": 0}, "on_each_pair's_order": {"agree": 5, "disagree": 0, "too_close_to_tell": 1}, "mean_difference": -0.0175, "mean_absolute_difference_as_percent_of_the_mean_size": 13.3, "mean_absolute_difference_in_changes_between_members_as_percent_of_their_mean_size": 40.2}}}, {"quantity": "the reaction energy, in eV", "methods_and_checks": ["Plane-wave PAW DFT, with waves that fade out about a cutoff of 510 eV and end at 561, the one k-point (¼, ¼, ¼) and 0.01 eV of Gaussian smearing. A learned potential proposed each route, and r²SCAN and HSE06 each relaxed its ends and its elastic band, unless a member's note says otherwise. The other hybrids are single points on HSE06's path, and the other functionals on r²SCAN's. Each member has its own lowest route, so the partner atoms can differ, as well as what the series changes. A route has a start and an end. Each is this route's own local minimum, with the reactants or the products side by side, and their lowest form can lie well under it. A site alone was relaxed once from the clean stack's structure, with no search for lower forms. Against 10 measured activation energies of H₂'s reaction with dangling bonds and of the H's loss, with zero-point terms, HSE06 was 0.35 eV off on average (16% of their size). That missed our marks, but beat predicting no change between like cases. The others' mean misses were: HISS 0.36 eV (17%), r²SCAN 0.39 eV (18%). At the Si and Ge of a channel, its barriers counted from H₂ in the gas were on average 0.33 eV too low (21%), and its energies to free an H atom 0.48 eV too high (18%). Some of the measured barriers count from H₂ dissolved in the oxide, which could move that first error by 0.1 eV (6%) either way. Those are all in Si, SiGe, SiC or SiO₂, and no other material's, passivant's or step's energy was checked. For SiO₂ on Si(001), the HSE06 barrier for holes from Si into amorphous SiO₂, as a mean over its interfaces, is 0.74 eV (17%) under the median of 4 laboratories' measurements. For SiO₂ on Si(001), the HSE06 barrier for electrons from the valence edge of Si into amorphous SiO₂, as a mean over its interfaces, is 0.49 eV (12%) under the median of 2 laboratories' measurements."], "members": [{"member": "a dangling bond on Si, backed by three O, at H139, 3.1 Å into the amorphous SiO₂ from interface 1, Si(001) under SiO₂", "note": "In HSE06 and r²SCAN the end's H₂ is stretched, so it is bound to the site and not free.", "HSE06": 0.92, "HISS": 0.96, "r²SCAN": 0.86}, {"member": "a dangling bond on Si, backed by three Si (a centre of the Pb family), at H132, 0.9 Å into the Si from interface 1, Si(001) under SiO₂", "note": "In HSE06 and r²SCAN the end's H₂ is stretched, so it is bound to the site and not free. In HSE06 and r²SCAN an atom over 5 Å away moves by over 0.4 Å between the ends, so the energies may include a change in the stack itself. In r²SCAN another route's start, with the reactants placed otherwise, lies 0.44 eV under this one's, so the barrier from there is that much higher.", "HSE06": 0.5, "HISS": 0.57, "r²SCAN": 0.41}, {"member": "a dangling bond on Si, backed by three Si, at H137, 0.7 Å into the Si from interface 2, Si(001) under SiO₂", "note": "In HSE06 the program warned that an end may lie above its minimum, which would make the barrier from it too low. In r²SCAN another route's start, with the reactants placed otherwise, lies 0.33 eV under this one's, so the barrier from there is that much higher.", "HSE06": 0.08, "HISS": 0.16, "r²SCAN": -0.11}, {"member": "a dangling bond on Si, backed by two Si and one O, at H133, 1.2 Å into the Si from interface 1, Si(001) under SiO₂", "note": "In r²SCAN another route's start, with the reactants placed otherwise, lies 0.16 eV under this one's, so the barrier from there is that much higher.", "HSE06": 0.33, "HISS": 0.42, "r²SCAN": 0.2}], "agreement": {"margin": 0.05, "all methods": {"on_each_member's_sign": {"agree": 3, "disagree": 1}, "on_each_pair's_order": {"agree": 6, "disagree": 0}}, "HISS against HSE06": {"on_each_member's_sign": {"agree": 4, "disagree": 0}, "on_each_pair's_order": {"agree": 6, "disagree": 0}, "mean_difference": 0.07, "mean_absolute_difference_as_percent_of_the_mean_size": 15.3, "mean_absolute_difference_in_changes_between_members_as_percent_of_their_mean_size": 5.9}, "r²SCAN against HSE06": {"on_each_member's_sign": {"agree": 3, "disagree": 1}, "on_each_pair's_order": {"agree": 6, "disagree": 0}, "mean_difference": -0.118, "mean_absolute_difference_as_percent_of_the_mean_size": 25.7, "mean_absolute_difference_in_changes_between_members_as_percent_of_their_mean_size": 16.0}}}]}